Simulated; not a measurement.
{"formula": "EuVO4", "space_group": "I4_1/amd", "property": "relaxed structure and ground state", "method": {"name": "rev-vdW-DF2", "program": "VASP 6.6.1", "in_general": "The crystal is relaxed with density functional theory in VASP, a plane-wave PAW code, using rev-vdW-DF2, a nonlocal van der Waals functional, with spin. DFT starts from a learned potential's guess (PET-MAD or PET-OMat) where that lies near the starting structure, and from the starting structure too where the guess goes far. A few collinear magnetic orders are tried wherever a moment survives, and the relaxation keeps the starting symmetry unless such an order lowers it. All this is at 0 K, for perfectly ordered crystals, without zero-point energy, spin–orbit coupling or a Hubbard U. VASP gives the energies, forces and stresses, and our own optimiser moves the atoms and the cell, with the stress corrected for the finite cutoff.", "caveats": ["The ground state's runs didn't search the filling of the open d or f shell, so a state of lower energy, perhaps with a gap, may have been missed."]}, "caution": "Some of these results are doubtful; see the notes after them.", "structure": {"origin_choice": 2, "cell": {"a": 7.28, "c": 6.391}, "sites": [["Eu", "4a", 0, 0.75, 0.125], ["V", "4b", 0, 0.25, 0.375], ["O", "16h", 0, 0.0677, 0.2045]], "relaxed_in": "rev-vdW-DF2", "starting_structure": "a calculated one from the Materials Project", "before_relaxation": {"space_group": "I4_1/amd", "origin_choice": 2, "cell": {"a": 7.295, "c": 6.402}, "sites": [["Eu", "4a", 0, 0.75, 0.125], ["V", "4b", 0, 0.25, 0.375], ["O", "16h", 0, 0.0685, 0.2043]]}}, "values": {"volume_Å3_per_atom": 14.11, "density_g_per_cm3": 5.23, "formation_energy_eV_per_atom": -2.891, "band_gap_eV": 0.0, "magnetic_order": "ferromagnetic", "net_spin_moment_μB_per_formula_unit": 6.0, "largest_atomic_spin_moment_μB": 6.01}, "notes_on_the_results": {"notes": ["Relaxed EuVO₄: space group I4_1/amd, 12 atoms in the primitive cell, 14.11 Å³ per atom, 5.23 g/cm³", "Neighbours: Eu has 8 O (4 at 2.37 and 4 at 2.49 Å) [distorted EuO₈ triangular dodecahedron]. V has 4 O at 1.72 Å [VO₄ tetrahedron, angles 101 to 114°]. O has 1 V at 1.72 Å and 2 Eu at 2.37 and 2.49 Å. The shortest Eu–V distance is 3.20 Å, Eu–Eu 3.98 Å and V–V 3.98 Å.", "Formation energy: −2.891 eV per atom, from bcc Eu (space group Im-3m, antiferromagnetic in rev-vdW-DF2), bcc V (space group Im-3m) and O₂ molecules.", "A moment of about 6 μB marks Eu as trivalent, or nearly so. The real trivalent ion has no moment in its ground state, since its orbital moment, which is left out here, cancels its spin. Functionals also tend to put its one empty majority-spin 4f level too low, which can make a gap far too narrow.", "Magnetism: ferromagnetic, with a net moment of 6.00 μB per formula unit (μ₀M = 0.826 T). The moments within atomic spheres, whose radii are about 0.4 of each atom's shortest bond and so grow with it, are Eu 6.01, O −0.05 μB.", "This is the lowest state found from 14 collinear starts. On the structure relaxed from parallel spins, rougher runs with fewer k-points give the states these energies in meV per Eu, by the share of Eu–Eu pairs that are opposed: parallel, 0; 1/4 at 3.98 Å and 1/4 at 6.02 Å, +14.7; 1/4 at 3.98 Å and 3/4 at 6.02 Å, +19.1; half at 3.98 Å and half at 6.02 Å, +24; all at 3.98 Å and all at 6.02 Å, +44. With each relaxed and with the full k-points, the best other state of short period lies 18.7 meV per Eu higher. An order that turns over less often, as with two layers up and two down, or unevenly, as with one spin in four, lies closer to parallel spins, at +14.5 meV per Eu with the full k-points, but isn't counted as the best other state. The list leaves out further states, from +35 up.", "Band gap (rev-vdW-DF2): none, as the valence and conduction bands overlap, by at least 0.10 eV. The density of states at the Fermi level, averaged over about 0.1 eV, is 1.85 per eV per atom. Its spin polarisation is 100%, in favour of the majority spin. It is a half-metal: the minority spin has a gap of 3.14 eV, with the Fermi level 0.63 eV above the gap's lower edge. But rev-vdW-DF2 puts europium's filled 4f states too high, which often closes a gap, and makes what is said of the two spins unreliable. The electrons here nearly fill whole bands, so the real crystal may well be a semiconductor."], "on_the_method": {"caveats": ["A moment of about 6 μB marks Eu as trivalent, or nearly so. The real trivalent ion has no moment in its ground state, since its orbital moment, which is left out here, cancels its spin. Functionals also tend to put its one empty majority-spin 4f level too low, which can make a gap far too narrow.", "The density of states at the Fermi level, averaged over about 0.1 eV, is 1.85 per eV per atom. Its spin polarisation is 100%, in favour of the majority spin. It is a half-metal: the minority spin has a gap of 3.14 eV, with the Fermi level 0.63 eV above the gap's lower edge. But rev-vdW-DF2 puts europium's filled 4f states too high, which often closes a gap, and makes what is said of the two spins unreliable."]}}, "run_times": {"this_calculation": ["VASP, rev-vdW-DF2 single point, 13 runs (12 atoms, spin-polarised): from 79 s (3×3×3 k-mesh, light settings) to 22 min (72 k-points, light settings) on 16 vCPUs, summing to 66 min.", "VASP, rev-vdW-DF2 single point, 8 runs (spin-polarised): from 5.5 min (24 atoms, 36 k-points, light settings) to 4.7 h (48 atoms, 64 k-points) on 32 vCPUs (AMD EPYC), summing to 6.4 h.", "The learned potential PET-OMat, finite-difference Hessian to precondition DFT's relaxation, 5 runs: from 6 s to 15 s (both of those: 12 atoms) on 4 vCPUs (AMD EPYC), summing to 53 s.", "VASP, rev-vdW-DF2 relaxation, 3 runs (12 atoms, spin-polarised): from 9.8 min (5×5×5 k-mesh, 3 steps) to 27 min (256 k-points, 3 steps) on 16 vCPUs (AMD EPYC), summing to 54 min.", "VASP, rev-vdW-DF2 relaxation, 2 runs (spin-polarised): 28 min (24 atoms, 63 k-points, 3 steps) and 3.6 h (48 atoms, 36 k-points, 4 steps) on 32 vCPUs (AMD EPYC).", "VASP, rev-vdW-DF2 single point with band energies (12 atoms, 256 k-points, bands at 104 k-points, spin-polarised): 12 min on 16 vCPUs (Intel Xeon).", "Together these used 373 vCPU-hours."]}}